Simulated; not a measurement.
{"formula": "BaCaZn2", "space_group": "P4/mmm", "property": "relaxed structure and formation energy", "method": {"name": "r²SCAN", "program": "dft", "known_error": "On alloys and other crystals with few anions or none in our tests, it missed measured formation enthalpies by 0.05 eV per atom and volumes by 1.5% on average. Its competing phases and elements may have used any of our builds. Put on one zero, their energies agreed within 0.13 meV per atom in nine of ten, but about one magnetic run in fifty ended in another state."}, "notes": ["A learned potential took the relaxation's first steps, and DFT finished it. No distortion of lower symmetry was looked for, except any that an order of spins or orbitals brings, so the crystal may be unstable against one.", "The hull is built from a list of measured and predicted phases of these elements, in the same method. Most of those were relaxed by a learned potential and then loosely by DFT, which in a few left the potential's cell as it was.", "The states at the Fermi level are averaged over about 0.1 eV.", "The formation energy is relative to bcc Ba, fcc Ca and hcp Zn.", "Our list of phases has no other structure of this formula, so none was compared."], "values": {"formation_energy_eV_per_atom": -0.179, "energy_above_hull_meV_per_atom": 59, "cohesive_energy_eV_per_atom": 1.94, "band_gap_eV": 0.0, "states_at_fermi_level_per_eV_per_atom": 0.75, "unenhanced_sommerfeld_coefficient_mJ_per_K2_per_mol_of_atoms": 1.76, "density_g_per_cm3": 4.43, "volume_Å3_per_atom": 28.85, "magnetic_order": "none", "dimensions_of_bonding": 3, "is_polar": false, "nearest_neighbours_Å": {"Zn–Zn": 3.0, "Ca–Zn": 3.14, "Ba–Zn": 3.59}, "neighbours": {"Ba": "8 Zn at 3.59 Å, 2 Ca at 3.79 Å and 4 Ba at 3.90 Å", "Ca": "8 Zn at 3.14 Å and 2 Ba at 3.79 Å", "Zn": "1 Zn at 3.00 Å, 4 Ca at 3.14 Å and 4 Ba at 3.59 Å"}, "shortest_distances_of_other_pairs_Å": {"Ca–Ca": 3.9}, "lowest_mixture_of_other_formulas": [{"formula": "CaZn2", "space_group": "Imma", "share_of_atoms": 0.75, "formation_energy_eV_per_atom": -0.318, "structure_is_from": "the Materials Project"}, {"formula": "Ba", "share_of_atoms": 0.25}], "energy_above_that_mixture_meV_per_atom": 59}, "structure": {"cell": {"a": 3.9, "c": 7.587}, "sites": [["Ba", "1a", 0, 0, 0], ["Ca", "1b", 0, 0, 0.5], ["Zn", "2h", 0.5, 0.5, 0.3021]], "relaxed_in": "r²SCAN", "before_relaxation": {"source": "a calculated one from the Alexandria database", "space_group": "Pmmm", "cell": {"a": 3.858, "b": 3.969, "c": 7.692}, "sites": [["Ba", "1a", 0, 0, 0], ["Ca", "1c", 0, 0, 0.5], ["Zn", "2t", 0.5, 0.5, 0.2948]]}}, "notes_on_the_results": {"notes": ["The crystal's relaxation began in space group Pmmm with 4 atoms in the primitive cell, and ended within 0.03 Å of the higher symmetry of space group P4/mmm.", "No lower state came from starting with parallel spins."]}, "run_times": {"relaxation_and_ground_state": ["The learned potential PET-MAD, first guess at the structure, which DFT may not use (4 atoms): 10 s on 4 vCPUs (Intel Xeon).", "r²SCAN single point, 4 runs (4 atoms): from 7 s (294 k-points, light settings) to 14 s (294 k-points, spin-polarised, light settings) on 4 vCPUs (AMD EPYC), summing to 43 s.", "r²SCAN relaxation (4 atoms, 320 k-points, 8 steps): 22 s on 4 vCPUs (AMD EPYC).", "r²SCAN relaxation (4 atoms, 1,728 k-points, 5 steps): 21 s on 16 vCPUs (AMD EPYC).", "r²SCAN single point with band energies (4 atoms, 392 k-points, bands at 304 k-points): 14 s on 4 vCPUs (AMD EPYC).", "Together these used 12 vCPU-minutes."]}}